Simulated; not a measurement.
{"material": "amorphous Mg₀.₇Hf₀.₃O₀.₉₅N₀.₂₄ on Si", "family": "amorphous insulators on silicon, germanium and other cubic channels", "design": {"channel": "Si", "host": "Mg", "guest": "Hf", "share": 0.3, "nitrogen": 0.2}, "what": "one cell of amorphous Mg₀.₇Hf₀.₃O₀.₉₅N₀.₂₄", "formula": "Hf17Mg40N14O53", "method": "Quenched from the melt with the learned potential PET-MAD, which also gave the vibrations, and relaxed with its cell in r²SCAN (our DFT code). The gap with vibrations is from one snapshot, so its difference from the gap at rest is noisy. A gap is at Γ. It passes over one filled level for every 20 anions, and up to as many empty ones that are spread over fewer than ten atoms. The optical permittivity is from r²SCAN in VASP.", "check_against_measurements": {"summary": "This method failed its check, against internal photoemission from one group on 12 channels and photoemission from seven groups on silicon. Between channels, a change in the insulator's conduction edge over the channel's valence edge was 0.68 eV off (root mean square), where 0.5 was allowed and predicting no change gives 0.70. A change of insulator was 0.69 eV off for electrons, against 0.64, and 0.87 for holes, against 0.92. Without silica, both were about twice as far off as predicting no change. Against internal photoemission, the conduction edges of insulators other than silica lay 0.5 eV too low on silicon, on average, and 0.5 eV too high on germanium. Barriers for holes were 0.7 eV too high on average, and Al₂O₃'s and HfO₂'s on silicon 0.9 to 2.3 eV too high. Nine of the alloy channels weren't compared, SiGe among them. The channel's gap, which the barrier for electrons subtracts, is unchecked, as are the density, the permittivity and the bonds.", "properties": {}}, "caveats": ["By our own rule, a cell is partly crystallised if its cations' strongest Bragg peak is over half a perfect crystal's. Glassy ones have 0.15 to 0.4 of it, and some lie between.", "The hybrid's gaps of these glasses can miss those of real films by about 2 eV either way. Silica's is 9.9 eV against a measured 8.9 (Afanas'ev and Stesmans, 2000)."], "quench_ps": 14.7, "partly_crystallised": false, "density_g_cm3": 5.83, "optical_permittivity_zz": 3.929, "gap_ev": {"r2scan": 3.492, "hse06": 4.226, "dielectric_dependent_pbe0": 4.989, "dielectric_dependent_pbe0_with_vibrations": 4.779}, "cations": {"Hf": {"anions_around": 5.882, "median_bond_angstrom": 2.116}, "Mg": {"anions_around": 4.95, "median_bond_angstrom": 2.075}}, "largest_force_left_ev_angstrom": 0.03, "structure_from_learned_potential": {"lattice_angstrom": [[11.294, 0.0, 0.0], [0.0, 11.294, 0.0], [0.0, 0.0, 11.294]], "sites_fractional": [["O", 0.8063, 0.8918, 0.6678], ["Mg", 0.7592, 0.1317, 0.4257], ["O", 0.529, 0.4276, 0.1736], ["N", 0.343, 0.8561, 0.1727], ["Hf", 0.4346, 0.3447, 0.7737], ["O", 0.5121, 0.2219, 0.8901], ["Mg", 0.1824, 0.65, 0.8174], ["O", 0.4094, 0.3965, 0.3818], ["Hf", 0.0306, 0.0834, 0.9191], ["O", 0.3484, 0.1642, 0.4602], ["O", 0.5127, 0.4675, 0.8789], ["O", 0.9788, 0.0475, 0.7575], ["Mg", 0.7524, 0.7283, 0.0317], ["N", 0.1937, 0.2865, 0.2879], ["Hf", 0.5072, 0.0455, 0.8154], ["O", 0.113, 0.7895, 0.1461], ["Hf", 0.5461, 0.089, 0.2358], ["Hf", 0.7557, 0.9946, 0.0212], ["Hf", 0.359, 0.3562, 0.2049], ["Hf", 0.2176, 0.8052, 0.5786], ["Mg", 0.819, 0.0807, 0.681], ["Mg", 0.3515, 0.0133, 0.5345], ["Mg", 0.3976, 0.8395, 0.3487], ["Mg", 0.3534, 0.1819, 0.9925], ["Mg", 0.2675, 0.1005, 0.3113], ["Hf", 0.2125, 0.9415, 0.0892], ["Mg", 0.0048, 0.3297, 0.6671], ["O", 0.8635, 0.8723, 0.1412], ["Hf", 0.5929, 0.921, 0.5392], ["O", 0.7593, 0.3313, 0.9781], ["O", 0.8073, 0.98, 0.3484], ["Mg", 0.9358, 0.015, 0.2247], ["O", 0.5147, 0.9757, 0.3799], ["N", 0.3956, 0.1661, 0.1783], ["Mg", 0.26, 0.6733, 0.1263], ["O", 0.5465, 0.8972, 0.7143], ["Mg", 0.957, 0.8552, 0.7662], ["Hf", 0.4766, 0.8489, 0.0399], ["O", 0.9836, 0.7911, 0.3718], ["O", 0.594, 0.6491, 0.6903], ["Mg", 0.9648, 0.5811, 0.7127], ["O", 0.2781, 0.2461, 0.8288], ["Mg", 0.332, 0.5773, 0.3919], ["Mg", 0.6978, 0.865, 0.8031], ["N", 0.7018, 0.7965, 0.4704], ["O", 0.1569, 0.1838, 0.0005], ["O", 0.6787, 0.5615, 0.0181], ["N", 0.6079, 0.9367, 0.131], ["O", 0.687, 0.1559, 0.136], ["O", 0.9558, 0.4652, 0.5566], ["N", 0.6833, 0.0459, 0.8619], ["Hf", 0.0432, 0.6129, 0.4727], ["Mg", 0.0888, 0.2143, 0.1611], ["O", 0.9076, 0.6902, 0.5706], ["O", 0.9399, 0.1942, 0.265], ["N", 0.8313, 0.2633, 0.7317], ["O", 0.4241, 0.6684, 0.046], ["Mg", 0.1417, 0.8453, 0.317], ["N", 0.111, 0.9257, 0.9352], ["Mg", 0.6014, 0.4015, 0.0147], ["N", 0.5757, 0.3458, 0.6508], ["Mg", 0.6102, 0.3785, 0.3267], ["Mg", 0.9842, 0.2076, 0.4361], ["Mg", 0.746, 0.6493, 0.611], ["O", 0.2015, 0.7123, 0.4212], ["Mg", 0.3673, 0.5336, 0.9552], ["Mg", 0.9874, 0.8003, 0.003], ["N", 0.7152, 0.68, 0.224], ["Hf", 0.8811, 0.8745, 0.4974], ["O", 0.1356, 0.6392, 0.6386], ["O", 0.2686, 0.5269, 0.2252], ["O", 0.4399, 0.1212, 0.6689], ["O", 0.1225, 0.0301, 0.2162], ["N", 0.905, 0.1037, 0.0438], ["O", 0.0458, 0.3849, 0.0808], ["O", 0.6666, 0.0786, 0.5647], ["Mg", 0.2589, 0.5103, 0.6325], ["O", 0.9238, 0.0593, 0.5183], ["Mg", 0.0214, 0.5575, 0.9721], ["Mg", 0.9337, 0.7166, 0.2249], ["Mg", 0.0705, 0.0428, 0.6102], ["Mg", 0.6247, 0.5994, 0.8531], ["O", 0.4123, 0.8471, 0.5382], ["N", 0.3832, 0.9802, 0.9395], ["O", 0.9114, 0.6421, 0.0687], ["Hf", 0.8278, 0.2538, 0.1303], ["Mg", 0.7224, 0.8639, 0.2546], ["O", 0.2413, 0.9429, 0.4189], ["Hf", 0.1733, 0.3693, 0.9242], ["O", 0.4699, 0.6732, 0.3228], ["N", 0.6844, 0.5066, 0.4672], ["Hf", 0.6367, 0.6582, 0.379], ["O", 0.9777, 0.548, 0.3131], ["O", 0.2905, 0.7732, 0.7476], ["O", 0.8284, 0.2871, 0.4715], ["Hf", 0.7514, 0.3753, 0.6165], ["Mg", 0.5231, 0.2059, 0.5325], ["O", 0.182, 0.483, 0.4667], ["Mg", 0.449, 0.7365, 0.6735], ["O", 0.1929, 0.5792, 0.9837], ["N", 0.0335, 0.4307, 0.8241], ["Mg", 0.852, 0.4437, 0.3918], ["O", 0.1119, 0.223, 0.5668], ["O", 0.0118, 0.6976, 0.8446], ["Mg", 0.6952, 0.2233, 0.8511], ["O", 0.6054, 0.2068, 0.3638], ["Mg", 0.7954, 0.5348, 0.1437], ["Mg", 0.2668, 0.1812, 0.6702], ["Mg", 0.5469, 0.6043, 0.1493], ["O", 0.8364, 0.8582, 0.9176], ["Mg", 0.2538, 0.925, 0.821], ["O", 0.7903, 0.5193, 0.7374], ["O", 0.2328, 0.0029, 0.6648], ["Mg", 0.859, 0.3963, 0.8517], ["Hf", 0.2577, 0.3205, 0.4543], ["O", 0.0519, 0.8676, 0.5989], ["O", 0.7769, 0.3923, 0.2361], ["O", 0.3875, 0.6017, 0.5655], ["Mg", 0.1094, 0.4537, 0.2366], ["O", 0.3251, 0.3454, 0.6227], ["O", 0.6103, 0.774, 0.9282], ["O", 0.3301, 0.3698, 0.027], ["O", 0.2914, 0.4834, 0.8047], ["Mg", 0.5319, 0.5118, 0.5821]]}, "structure_after_r2scan": {"lattice_angstrom": [[11.112, -0.033, 0.306], [-0.033, 11.445, 0.074], [0.306, 0.074, 11.32]], "sites_fractional": [["O", 0.812, 0.8985, 0.6698], ["Mg", 0.7668, 0.1429, 0.4245], ["O", 0.5233, 0.4328, 0.1697], ["N", 0.3333, 0.8594, 0.1722], ["Hf", 0.4484, 0.3372, 0.7684], ["O", 0.5123, 0.2227, 0.8997], ["Mg", 0.1824, 0.6496, 0.8137], ["O", 0.4099, 0.3909, 0.3768], ["Hf", 0.0543, 0.0962, 0.8966], ["O", 0.3569, 0.1599, 0.4698], ["O", 0.5124, 0.4627, 0.8793], ["O", 0.981, 0.0502, 0.7457], ["Mg", 0.7437, 0.7331, 0.0263], ["N", 0.1834, 0.2757, 0.3002], ["Hf", 0.513, 0.0479, 0.8138], ["O", 0.1071, 0.7852, 0.1393], ["Hf", 0.5589, 0.0941, 0.2391], ["Hf", 0.769, 0.0053, 0.0247], ["Hf", 0.3565, 0.3541, 0.2038], ["Hf", 0.2213, 0.792, 0.5698], ["Mg", 0.8102, 0.0823, 0.699], ["Mg", 0.3553, 0.0036, 0.5268], ["Mg", 0.4003, 0.8395, 0.3406], ["Mg", 0.3683, 0.1749, 0.0143], ["Mg", 0.2729, 0.0922, 0.3136], ["Hf", 0.2084, 0.9503, 0.076], ["Mg", 0.0181, 0.3158, 0.6923], ["O", 0.8688, 0.9048, 0.1466], ["Hf", 0.609, 0.9303, 0.5209], ["O", 0.7569, 0.3378, 0.9846], ["O", 0.7626, 0.9755, 0.3783], ["Mg", 0.9415, 0.998, 0.28], ["O", 0.51, 0.9796, 0.3794], ["N", 0.408, 0.1723, 0.1897], ["Mg", 0.2508, 0.6726, 0.1251], ["O", 0.5467, 0.9093, 0.7018], ["Mg", 0.9669, 0.8686, 0.7731], ["Hf", 0.4748, 0.8522, 0.0419], ["O", 0.9764, 0.8269, 0.3502], ["O", 0.5881, 0.6445, 0.6909], ["Mg", 0.9626, 0.5891, 0.7173], ["O", 0.1467, 0.2417, 0.8139], ["Mg", 0.3303, 0.5697, 0.3879], ["Mg", 0.6977, 0.8705, 0.8052], ["N", 0.7021, 0.7821, 0.4824], ["O", 0.1922, 0.1308, 0.0242], ["O", 0.6783, 0.5675, 0.0127], ["N", 0.6078, 0.9388, 0.129], ["O", 0.7051, 0.1523, 0.1363], ["O", 0.9615, 0.4566, 0.5768], ["N", 0.6884, 0.0464, 0.861], ["Hf", 0.0499, 0.5859, 0.4801], ["Mg", 0.096, 0.1889, 0.1659], ["O", 0.9136, 0.6848, 0.561], ["O", 0.9315, 0.1778, 0.2621], ["N", 0.8316, 0.2686, 0.7389], ["O", 0.4165, 0.6663, 0.0424], ["Mg", 0.1511, 0.8491, 0.3057], ["N", 0.1109, 0.9276, 0.9246], ["Mg", 0.6015, 0.4095, 0.0135], ["N", 0.5823, 0.3528, 0.6465], ["Mg", 0.6021, 0.3794, 0.3229], ["Mg", 0.0033, 0.2107, 0.4232], ["Mg", 0.7439, 0.6465, 0.6053], ["O", 0.1927, 0.705, 0.4146], ["Mg", 0.3621, 0.525, 0.9577], ["Mg", 0.9829, 0.8189, 0.0106], ["N", 0.7071, 0.6877, 0.222], ["Hf", 0.8872, 0.8643, 0.5041], ["O", 0.1386, 0.6301, 0.6394], ["O", 0.2622, 0.518, 0.2216], ["O", 0.4315, 0.1561, 0.7022], ["O", 0.1256, 0.0191, 0.227], ["N", 0.9137, 0.128, 0.0069], ["O", 0.0381, 0.3511, 0.0886], ["O", 0.6662, 0.0915, 0.5735], ["Mg", 0.2652, 0.5039, 0.6351], ["O", 0.9519, 0.045, 0.4758], ["Mg", 0.0091, 0.5875, 0.9609], ["Mg", 0.951, 0.7149, 0.2265], ["Mg", 0.078, 0.0362, 0.5936], ["Mg", 0.6163, 0.6039, 0.8529], ["O", 0.417, 0.8408, 0.5298], ["N", 0.3871, 0.9759, 0.9376], ["O", 0.9052, 0.6558, 0.074], ["Hf", 0.8502, 0.2589, 0.1214], ["Mg", 0.723, 0.8667, 0.2505], ["O", 0.2438, 0.936, 0.4204], ["Hf", 0.1506, 0.3847, 0.9256], ["O", 0.4626, 0.6719, 0.3147], ["N", 0.6847, 0.5086, 0.4571], ["Hf", 0.6286, 0.6601, 0.3804], ["O", 0.9836, 0.5451, 0.3171], ["O", 0.2915, 0.7682, 0.7405], ["O", 0.8447, 0.2918, 0.4684], ["Hf", 0.7702, 0.3761, 0.6174], ["Mg", 0.5274, 0.2103, 0.5373], ["O", 0.1917, 0.4735, 0.4748], ["Mg", 0.4558, 0.7432, 0.6664], ["O", 0.182, 0.5747, 0.9864], ["N", 0.0172, 0.457, 0.8388], ["Mg", 0.8424, 0.4414, 0.3757], ["O", 0.1145, 0.2188, 0.5635], ["O", 0.0118, 0.7099, 0.8391], ["Mg", 0.7049, 0.2197, 0.8743], ["O", 0.6122, 0.2116, 0.3659], ["Mg", 0.785, 0.5434, 0.1414], ["Mg", 0.2556, 0.1793, 0.6774], ["Mg", 0.5344, 0.6092, 0.1516], ["O", 0.8336, 0.8608, 0.9233], ["Mg", 0.2622, 0.9183, 0.8128], ["O", 0.7855, 0.5255, 0.734], ["O", 0.2395, 0.0058, 0.6647], ["Mg", 0.8444, 0.4123, 0.8534], ["Hf", 0.2596, 0.3095, 0.4611], ["O", 0.0573, 0.8618, 0.6001], ["O", 0.7793, 0.3959, 0.2263], ["O", 0.391, 0.6001, 0.5571], ["Mg", 0.104, 0.4377, 0.2305], ["O", 0.3214, 0.3393, 0.632], ["O", 0.6042, 0.7734, 0.922], ["O", 0.314, 0.356, 0.0267], ["O", 0.2868, 0.4731, 0.8087], ["Mg", 0.5365, 0.5143, 0.5846]]}, "run_times": ["r²SCAN and HSE06 on the channel's crystal in our DFT code (8 atoms): 26 s on 16 vCPUs (Intel Xeon).", "melt, quench and vibrations of the glass with PET-MAD, 6 runs (124 atoms): 1,098 to 3,305 s each on 4 vCPUs (AMD EPYC, Intel Xeon).", "r²SCAN relaxation of the glass in our DFT code, 6 runs (124 atoms): 151 to 532 s each on 16 vCPUs (AMD EPYC, Intel Xeon).", "levels of the glass in our DFT code, once with HSE06 and twice with dielectric-dependent PBE0, 6 runs (124 atoms): 414 to 1,135 s each on 16 vCPUs (AMD EPYC, Intel Xeon).", "melt and quench of the insulator on the channel with PET-MAD, 10 runs (240 atoms): 863 to 1,317 s each on 16 vCPUs (AMD EPYC, Intel Xeon).", "r²SCAN relaxation of the stack in our DFT code, 10 runs (240 atoms): 145 to 435 s each on 16 vCPUs (AMD EPYC, Intel Xeon)."]}